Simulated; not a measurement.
{"property": "energy of a planar fault", "host": "Al", "host_structure": "fcc", "fault": "intrinsic stacking fault on (1 1 1)", "condition": "−2% of biaxial strain", "series": ["The intrinsic stacking fault on (1 1 1) in fcc Al, by biaxial strain"], "definition": "The energy is the excess over the perfect crystal, for each unit of the fault's area. The strain lies in the fault's plane, and the crystal is free along the normal.", "method": "r²SCAN, with plane waves and PAW, in a periodic cell of 11 atoms with no vacuum, and one fault in its 26 Å. The stacking defines the structure, so none was searched for. The atoms and the cell relaxed along the normal, keeping the threefold symmetry. The plane waves faded out smoothly about a cutoff of 300 eV, with Gaussian smearing of 0.2 eV, and energies are taken to zero width. It was relaxed on 22×22×3 k-points, and its energy is on 40×40×5. The DFT code's search for lower electronic states ran on each final structure, and included magnetic ones. PBEsol, RPBE and LDA repeated it as single points on r²SCAN's structures, at 300, 300 and 300 eV. The structures were scaled by 1.005 for PBEsol, 1.018 for RPBE and 0.997 for LDA, which brings the pure host to that functional's own volume. There is no spin–orbit coupling, and no vibration or temperature. Neighbours are listed out to 3.45 Å, or to 1.22 times the nearest one's distance if that is more.", "known_errors": "Against measured intrinsic faults in eight fcc metals, three of them from compilations, the median error was 7% (11 mJ/m²) in r²SCAN, 9% in PBEsol and 21% in RPBE. Other stackings weren't checked, nor any hcp metal but Co. Cells half as long again moved 14 faults' energies by 1.2 mJ/m² (0.5%) on average, and at most by 9 (2.5%). A metal's expansion is an estimate, corrected by the finer mesh's stress and a guessed stiffness, and can differ by 0.05 Å from its relaxed structure's. The effect of strain or of carriers hasn't been checked against measurements.", "fault_energy_mJ_per_m2": {"r2SCAN": 162, "PBEsol": 127, "RPBE": 119, "LDA": 133}, "agreement": "The methods agree on the sign. They span 43, or 32% of their mean size.", "at_the_fault_r2SCAN": {"energy_for_each_cell_of_the_plane_meV": 67.1, "area_of_that_cell_ang2": 6.64, "on_the_coarser_mesh_mJ_per_m2": 158, "expansion_along_the_normal_ang": 0.05, "layers_by_cubic_or_hexagonal_stacking": "ccccchhcccc", "nearest_inequivalent_atoms": [{"element": "Al", "height_ang": -3.54, "stacking": "cubic", "neighbours_ang": "6 Al at 2.768, 3 Al at 2.832, 3 Al at 2.848", "bader_charge_e": 0.02}, {"element": "Al", "height_ang": -1.19, "stacking": "hexagonal", "neighbours_ang": "6 Al at 2.768, 3 Al at 2.848, 3 Al at 2.863", "bader_charge_e": -0.01}]}, "perfect_crystal_r2SCAN": {"space_group": "Fm-3m (225)", "unstrained_cell_to_which_the_indices_refer": {"a_ang": 3.995, "b_ang": 3.995, "c_ang": 3.995, "alpha": 90.0, "beta": 90.0, "gamma": 90.0}, "bulk_modulus_at_fixed_shape_and_sites_GPa": 92, "stress_xx_yy_zz_GPa_tension_positive": [-3.9, -3.9, 0.0], "atoms": [{"element": "Al", "neighbours_ang": "6 Al at 2.768, 6 Al at 2.836", "bader_charge_e": 0.0}]}, "structure_r2SCAN": {"space_group": "P-3m1 (164)", "cell_ang": [[2.768, 0.0, 0.0], [1.384, 2.397, 0.0], [0.0, 0.0, 25.82]], "atoms_ang": ["Al 0.000 0.000 -0.023", "Al 2.768 1.598 2.320", "Al 1.384 0.799 4.662", "Al 0.000 0.000 7.005", "Al 2.768 1.598 9.343", "Al 1.384 0.799 11.699", "Al 2.768 1.598 14.075", "Al 1.384 0.799 16.431", "Al 0.000 0.000 18.769", "Al 2.768 1.598 21.112", "Al 1.384 0.799 23.454"]}, "run_times": ["r²SCAN relaxation of the perfect crystal, in the DFT code (1 atoms): 9 s on 8 vCPUs (AMD EPYC).", "r²SCAN relaxation of a fault, with single points of it and of the perfect crystal, in the DFT code (11 atoms): 47 s on 16 vCPUs (AMD EPYC).", "PBEsol search for the perfect crystal's volume, in the DFT code (1 atoms): 4 s on 8 vCPUs (AMD EPYC).", "PBEsol single points on r²SCAN's structures, in the DFT code (11 atoms): 26 s on 16 vCPUs (AMD EPYC).", "RPBE search for the perfect crystal's volume, in the DFT code (1 atoms): 5 s on 8 vCPUs (AMD EPYC).", "RPBE single points on r²SCAN's structures, in the DFT code (11 atoms): 36 s on 16 vCPUs (AMD EPYC).", "LDA search for the perfect crystal's volume, in the DFT code (1 atoms): 4 s on 8 vCPUs (AMD EPYC).", "LDA single points on r²SCAN's structures, in the DFT code (11 atoms): 21 s on 16 vCPUs (AMD EPYC)."]}